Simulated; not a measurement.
{"what": "the O 1s and Si 2p XPS lines at a defect", "defect": "a vacancy of C", "place": "0.8 Å into the 4H-SiC from interface 2, 4H-SiC(11-20) under SiO₂", "stack": "SiO₂ on 4H-SiC(11-20)", "series": ["XPS lines: the C vacancy in a stack of SiO₂ on 4H-SiC(11-20), by its depth at interface 2, 4H-SiC(11-20) under SiO₂"], "model": "The clean cell has 247 atoms and is 10.7 × 10.1 Å in the plane. It repeats 15 Å of 4H-SiC and 11 Å of amorphous SiO₂, with no vacuum. In the plane the 4H-SiC has r²SCAN's lattice constant (a = 3.078 Å). The film is one small, fully bonded network of about 2.2 g/cm³, which stands in for the glass. Interface 1 has seven Si–O, four C–Si and three C–O bonds to the film. Interface 2 has seven Si–O, five C–Si and two C–O bonds to the film. The cell is one of 48 networks that were annealed by switching bonds under a model of springs, with four H atoms on chosen sorts of site. The learned potential PET-MAD relaxed the lowest, and r²SCAN chose among eight for a low energy, a clean gap, a small field in the channel and a usual density. The cell was aged until 47 anneals and pushes with PET-MAD proposed nothing that r²SCAN put 0.01 eV lower. r²SCAN then relaxed its atoms and its period. A real interface has many local structures, and this is only one.", "method": "XPS binding energies by ΔSCF in VASP 6.6.1, with plane waves to 420 eV and PAW potentials, in the screened hybrid HSE06, the meta-GGA r²SCAN and the GGA PBEsol, each self-consistent. A binding energy is the total energy with one core electron taken from one atom, less the ground state's, with the atoms held. The valence electrons relax about the hole. The hole is spherical and has no spin, and the other core electrons are frozen, so there are no multiplets, spin–orbit splittings, satellites or widths. The structures were relaxed beforehand in our DFT code's HSE06. The runs have the one k-point (¼, ¼, ¼). The electron leaves the cell, and the hole's periodic images are removed by this study's own solution of Komsa and Pasquarello's model, with the layers' calculated optical permittivities. That leaves a lone hole at its nearest interface, with the thick layer on each side going on for ever, and with any layer of under 8.5 Å between them as it is. No layer has free carriers. The defect has the lowest form that a search found near its site, from starts that were built by rule or proposed by learned potentials. It's named as it was built, and its bonds show what it became. Only a few of the added and near atoms have a hole. Most near ones were picked for a bond to an added atom or for the largest change of their potential in our DFT code, so they aren't typical. Each charge has the spin that a search for lower electronic states found in our DFT code, and keeps it with the hole. Of the charges that stayed at the defect, those given are up to three that HSE06 has lowest as the Fermi level crosses the gap of 4H-SiC, with the one at its top, and the neutral one of a bare O vacancy. None under −4 was tried, and those over +4 only for some impurities and added protons. The defect's own images are removed by that model too, with static permittivities, and its cell is lined up with the clean stack at the far atoms. The PAW files are C, H, O and Si_GW. VASP's warning from BRMIX comes once, as a charged cell's run starts from neutral atoms' densities, and is harmless there. Where mixing didn't settle, a run went on by direct minimisation, and any error from FEXCP is that first try's.", "known_errors": "Against measurements, this study's HSE06 values (r²SCAN's at metals) were off on average by 0.32 eV (28.4%) in 55 shifts of atoms at interfaces or defects (with the right sign in 50 of the 51 of 0.3 eV or more), 0.33 eV (12.1%) in 16 shifts between layers (with the right sign in 16 of the 16 of 0.3 eV or more) and 0.42 eV (42% of a typical shift of 1 eV) in 38 lines counted from another element's or from a metal's Fermi level. Our marks are 25% with nine right signs in ten for each of the first two groups, and 0.5 eV for the third. By those, the first misses. Without GeO₂'s values, whose miss led us to change Ge's PAW file, the first group was 0.29 eV (26.6%) off, and the first misses. 49 more measured values have no calculated one. A measured peak's assignment to a bonding is itself often inferred, and some were measured on another shell, as Ga's and Ge's 3d. Of the shifts in the first two groups, O's 12 were 0.50 eV (32.1%) off; Si's 36 were 0.20 eV (10.8%) off. As a test of the frozen core, HSE06's shifts between gas molecules were set against all-electron ΔSCF in PySCF: O 1s was, on average over 15 shifts, 0.02 eV (1%) off; Si 2p was, on average over 5 shifts, 0.26 eV (12%) too large. In r²SCAN, a cell of twice the area moved six shifts in three clean stacks by up to 0.04 eV (4% of a shift of 1 eV), and a 4 × 4 mesh of k-points by up to 0.01. A shift between two layers includes this model's interface dipole. Its error can only be judged from the band offsets, which have the functional's own error too. Over this study's defects the size checks average 0.02, 0.03 and 0.07 eV at charges 0, ±1 and ±2 (about 9, 3 and 6% of the initial-state changes), though far-reaching forms have none. At ±3 and ±4, where few have one, the correction for the defect's images averages 0.4 eV (25%). No higher charge has one, so those are the least sure. ", "notes": ["With the defect in charge +2, a neighbouring O has moved into the vacant site; O199 lies 1.7 Å from its own site in the clean stack; O199 has moved onto the site of C6.", "With the defect in charge 0, a neighbouring O has moved into the vacant site; O199 lies 1.9 Å from its own site in the clean stack; O199 has moved onto the site of C6."], "conventions": "A shift is positive where the binding energy is higher, and counts from a layer's mean line in the clean stack: O 1s from that of the amorphous SiO₂ and Si 2p from that of the 4H-SiC. A mean line is that of the layer's regular inner atoms, with their mean initial state and the mean screening of up to three of them. A shift's initial-state part is that of the core's Kohn–Sham level in the ground state, and its final-state part is the rest, which comes from how the hole is screened. Each binding energy is calculated as a difference from the same line in a gas, and put on an absolute scale by the measured O 1s at 539.9 eV in H₂O (as given in Huang, J. Chem. Theory Comput., 20, 7990, 2024) and Si 2p at 107.3 eV in SiH₄ (as given in Ozaki, arXiv:1607.05544, 2016). A shift uses no measured value. The valence edge of 4H-SiC is its bulk's, at the layer's middle in the clean stack, in each functional's own bands, and a crystal's includes spin–orbit coupling. Its distance from this cell's last filled level is our DFT code's, with r²SCAN's for PBEsol. A measurement from the Fermi level is higher by that level's height over the edge. An IAO charge is an atom's charge in our DFT code's intrinsic atomic orbitals, in HSE06, without the hole. Atoms keep their numbers in the clean stack. A depth counts from the plane that divides two layers, which an interface's own atoms can lie on either side of. Both interfaces are 4H-SiC(11-20) under SiO₂. Added atoms follow the last. A change is an atom's binding energy with the defect, less its own in the clean stack. Places in Å count from the defect's centre, with z across the layers. A size check is what a cell of twice the area, relaxed again, would add to a line's initial-state part, going by the potential at that atom in our DFT code's HSE06. The values don't include it.", "mean_lines_of_the_clean_stack": [{"line": "Si 2p", "layer": "4H-SiC", "inner_atoms": 48, "of_which_a_hole_counts_in_the_mean": 1, "shift_eV": "the zero", "Si 2p binding energy from the valence edge of 4H-SiC, eV": {"HSE06": 99.23, "r²SCAN": 99.61, "PBEsol": 99.81}, "standard_deviation_of_their_initial_state_shifts_in_PBEsol_eV": 0.04, "slope_of_the_layer's_initial_state_shifts_along_z_in_PBEsol_eV_per_nm": -0.04, "part of the line that is screening by the other layers, in the continuum model, eV": 0.04}, {"line": "Si 2p", "layer": "amorphous SiO₂", "inner_atoms": 14, "of_which_a_hole_counts_in_the_mean": 3, "shift_eV": {"HSE06": 2.46, "r²SCAN": 2.53, "PBEsol": 2.36}, "Si 2p binding energy from the valence edge of 4H-SiC, eV": {"HSE06": 101.69, "r²SCAN": 102.14, "PBEsol": 102.17}, "standard_deviation_of_their_initial_state_shifts_in_PBEsol_eV": 0.17, "slope_of_the_layer's_initial_state_shifts_along_z_in_PBEsol_eV_per_nm": -0.17, "part of the line that is screening by the other layers, in the continuum model, eV": -0.17}, {"line": "O 1s", "layer": "amorphous SiO₂", "inner_atoms": 26, "of_which_a_hole_counts_in_the_mean": 3, "shift_eV": "the zero", "O 1s binding energy from the valence edge of 4H-SiC, eV": {"HSE06": 530.8, "r²SCAN": 531.32, "PBEsol": 531.57}, "standard_deviation_of_their_initial_state_shifts_in_PBEsol_eV": 0.13, "slope_of_the_layer's_initial_state_shifts_along_z_in_PBEsol_eV_per_nm": -0.17, "part of the line that is screening by the other layers, in the continuum model, eV": -0.19}], "the_same_atoms_in_the_clean_stack": [{"atom": "O199", "place": "0.6 Å into the amorphous SiO₂ from interface 2", "bonds_angstrom": {"C6": 1.465, "Si175": 1.65}, "bond_angles_degrees": [117], "iao_charge": -0.65, "O 1s shift, eV": {"HSE06": -0.8, "r²SCAN": -0.83, "PBEsol": -0.77}, "parts_of_PBEsol's_shift_eV": {"initial_state": 0.4, "final_state": -1.17}}, {"atom": "Si5", "place": "0.9 Å into the 4H-SiC from interface 2", "bonds_angstrom": {"O202": 1.649, "C18": 1.804, "C12": 1.848, "C6": 1.851}, "iao_charge": 1.29, "Si 2p shift, eV": {"HSE06": 0.22, "r²SCAN": 0.24, "PBEsol": 0.19}, "parts_of_PBEsol's_shift_eV": {"initial_state": -0.13, "final_state": 0.32}}, {"atom": "Si7", "place": "0.6 Å into the 4H-SiC from interface 2", "bonds_angstrom": {"O228": 1.645, "C6": 1.869, "C26": 1.899, "C8": 1.924}, "iao_charge": 1.29, "Si 2p shift, eV": {"HSE06": 0.63, "r²SCAN": 0.64, "PBEsol": 0.58}, "parts_of_PBEsol's_shift_eV": {"initial_state": 0.27, "final_state": 0.31}}], "with_the_defect": [{"charge": "+2", "net_spin_moment_mu_B": 0, "Fermi levels at which our DFT code's HSE06 has it lowest of the charges that stayed at the defect, in eV over the valence edge of 4H-SiC where that layer comes nearest, in a gap of 3.13 eV": [0.0, 2.18], "place": "0.8 Å into the 4H-SiC from interface 2", "new_bonds_angstrom": {"Si5–O199": 1.79, "Si7–O199": 1.84, "Si19–O199": 1.82, "Si175–O226": 1.84}, "broken_bonds_angstrom": {"Si175–O199": 3.7}, "atoms_with_a_hole": [{"atom": "O199", "which": "0.3 Å from the defect's centre", "place": "1.0 Å into the 4H-SiC from interface 2", "bonds_angstrom": {"Si5": 1.791, "Si19": 1.818, "Si7": 1.843}, "bond_angles_degrees": [115, 116, 118], "iao_charge": -0.8, "O 1s shift, eV": {"HSE06": 1.93, "r²SCAN": 1.88, "PBEsol": 1.67}, "parts_of_PBEsol's_shift_eV": {"initial_state": 3.06, "final_state": -1.39}, "change_eV": {"HSE06": 2.72, "r²SCAN": 2.71, "PBEsol": 2.44}, "parts_of_PBEsol's_change_eV": {"initial_state": 2.66, "final_state": -0.22}, "size_check_eV": -0.07}, {"atom": "Si5", "which": "1.7 Å from the defect's centre", "place": "0.8 Å into the 4H-SiC from interface 2", "bonds_angstrom": {"O202": 1.616, "O199": 1.791, "C18": 1.822, "C12": 1.828}, "iao_charge": 1.45, "Si 2p shift, eV": {"HSE06": 2.67, "r²SCAN": 2.67, "PBEsol": 2.44}, "parts_of_PBEsol's_shift_eV": {"initial_state": 1.97, "final_state": 0.47}, "change_eV": {"HSE06": 2.46, "r²SCAN": 2.43, "PBEsol": 2.24}, "parts_of_PBEsol's_change_eV": {"initial_state": 2.1, "final_state": 0.14}, "size_check_eV": -0.07}, {"atom": "Si7", "which": "1.9 Å from the defect's centre", "place": "0.7 Å into the 4H-SiC from interface 2", "bonds_angstrom": {"O228": 1.618, "O199": 1.843, "C26": 1.854, "C8": 1.872}, "iao_charge": 1.43, "Si 2p shift, eV": {"HSE06": 2.84, "r²SCAN": 2.82, "PBEsol": 2.59}, "parts_of_PBEsol's_shift_eV": {"initial_state": 2.17, "final_state": 0.42}, "change_eV": {"HSE06": 2.21, "r²SCAN": 2.18, "PBEsol": 2.0}, "parts_of_PBEsol's_change_eV": {"initial_state": 1.91, "final_state": 0.09}, "size_check_eV": -0.1}], "near_atoms_angstrom": {"O199": [0.09, 0.04, 0.24], "Si5": [0.0, -1.74, 0.08], "Si7": [1.76, 0.76, -0.06], "Si19": [-0.91, 0.75, 1.59], "O202": [0.83, -2.13, -1.25], "O228": [2.24, -0.06, -1.37], "O247": [-0.69, 2.3, -1.27], "C12": [-1.73, -2.31, 0.02], "C18": [0.88, -2.41, 1.53], "C26": [2.63, 0.12, 1.44], "C32": [-2.66, 0.14, 1.49], "C38": [-0.01, 0.11, 3.05], "C20": [-0.92, 2.6, 1.5], "O235": [-2.87, -0.13, -1.28], "C8": [1.75, 2.63, -0.14], "Si1": [-0.04, 3.18, -0.01], "Si182": [2.39, -1.7, -1.56]}, "PBEsol's initial-state changes of the near atoms' lines, with no hole, eV": {"O199 1s": 2.66, "Si5 2p": 2.1, "Si7 2p": 1.91, "Si19 2p": 1.75, "O202 1s": 1.41, "O228 1s": 1.4, "O247 1s": 0.99, "C12 1s": 1.31, "C18 1s": 1.22, "C26 1s": 0.98, "C32 1s": 1.04, "C38 1s": 0.79, "C20 1s": 1.02, "O235 1s": 1.34, "C8 1s": 0.97, "Si1 2p": 0.97, "Si182 2p": 1.28}}, {"charge": "0", "net_spin_moment_mu_B": 0, "Fermi levels at which our DFT code's HSE06 has it lowest of the charges that stayed at the defect, in eV over the valence edge of 4H-SiC where that layer comes nearest, in a gap of 3.13 eV": [2.19, 3.13], "place": "0.8 Å into the 4H-SiC from interface 2", "new_bonds_angstrom": {"Si5–Si182": 2.38, "Si5–O199": 1.96, "Si7–O199": 1.74, "Si19–O199": 1.73, "Si175–O202": 1.6}, "broken_bonds_angstrom": {"Si175–O199": 3.23, "Si182–O202": 2.72}, "atoms_with_a_hole": [{"atom": "O199", "which": "0.4 Å from the defect's centre", "place": "1.1 Å into the 4H-SiC from interface 2", "bonds_angstrom": {"Si19": 1.727, "Si7": 1.743, "Si5": 1.96}, "bond_angles_degrees": [106, 122, 126], "iao_charge": -0.81, "O 1s shift, eV": {"HSE06": 0.24, "r²SCAN": 0.22, "PBEsol": 0.15}, "parts_of_PBEsol's_shift_eV": {"initial_state": 1.45, "final_state": -1.3}, "change_eV": {"HSE06": 1.04, "r²SCAN": 1.05, "PBEsol": 0.92}, "parts_of_PBEsol's_change_eV": {"initial_state": 1.06, "final_state": -0.14}, "size_check_eV": -0.03}, {"atom": "Si5", "which": "1.7 Å from the defect's centre", "place": "0.5 Å into the 4H-SiC from interface 2", "bonds_angstrom": {"O202": 1.741, "C12": 1.927, "O199": 1.96, "C18": 1.993, "Si182": 2.378}, "iao_charge": 1.02, "Si 2p shift, eV": {"HSE06": 0.7, "r²SCAN": 0.66, "PBEsol": 0.61}, "parts_of_PBEsol's_shift_eV": {"initial_state": 0.46, "final_state": 0.15}, "change_eV": {"HSE06": 0.48, "r²SCAN": 0.42, "PBEsol": 0.41}, "parts_of_PBEsol's_change_eV": {"initial_state": 0.59, "final_state": -0.18}, "size_check_eV": -0.02}, {"atom": "Si7", "which": "1.9 Å from the defect's centre", "place": "0.7 Å into the 4H-SiC from interface 2", "bonds_angstrom": {"O228": 1.621, "O199": 1.743, "C26": 1.864, "C8": 1.882}, "iao_charge": 1.45, "Si 2p shift, eV": {"HSE06": 1.56, "r²SCAN": 1.57, "PBEsol": 1.45}, "parts_of_PBEsol's_shift_eV": {"initial_state": 0.99, "final_state": 0.46}, "change_eV": {"HSE06": 0.92, "r²SCAN": 0.94, "PBEsol": 0.86}, "parts_of_PBEsol's_change_eV": {"initial_state": 0.73, "final_state": 0.13}, "size_check_eV": -0.05}], "near_atoms_angstrom": {"O199": [0.2, 0.16, 0.34], "Si5": [0.18, -1.71, -0.23], "Si7": [1.79, 0.77, -0.02], "Si19": [-0.85, 0.76, 1.58], "O202": [-0.33, -1.05, -1.76], "O228": [2.28, -0.08, -1.32], "O247": [-0.69, 2.34, -1.23], "Si175": [-1.9, -1.36, -1.59], "C12": [-1.64, -2.31, 0.0], "C18": [0.89, -2.38, 1.5], "C32": [-2.61, 0.14, 1.47], "O235": [-2.74, 0.03, -1.36], "C26": [2.69, 0.12, 1.47], "C38": [0.02, 0.11, 3.07], "C20": [-0.9, 2.62, 1.52], "Si182": [2.27, -1.77, -1.37], "C8": [1.78, 2.65, -0.13]}, "PBEsol's initial-state changes of the near atoms' lines, with no hole, eV": {"O199 1s": 1.06, "Si5 2p": 0.59, "Si7 2p": 0.73, "Si19 2p": 0.73, "O202 1s": -1.0, "O228 1s": 0.22, "O247 1s": 0.14, "Si175 2p": -0.58, "C12 1s": -0.3, "C18 1s": 0.0, "C32 1s": 0.17, "O235 1s": 0.0, "C26 1s": 0.0, "C38 1s": -0.11, "C20 1s": 0.17, "Si182 2p": -0.31, "C8 1s": 0.13}}], "agreement_of_the_functionals_on_the_changes": {"margin": 0.1, "all methods": {"on_each_atom's_sign": {"agree": 6, "disagree": 0}, "on_each_pair's_order": {"agree": 14, "disagree": 0, "too_close_to_tell": 1}}, "r²SCAN against HSE06": {"on_each_atom's_sign": {"agree": 6, "disagree": 0}, "on_each_pair's_order": {"agree": 15, "disagree": 0}, "mean_difference": -0.0167, "mean_absolute_difference_as_percent_of_the_mean_size": 1.6, "mean_absolute_difference_in_changes_between_atoms_as_percent_of_their_mean_size": 3.2}, "PBEsol against HSE06": {"on_each_atom's_sign": {"agree": 6, "disagree": 0}, "on_each_pair's_order": {"agree": 14, "disagree": 0, "too_close_to_tell": 1}, "mean_difference": -0.16, "mean_absolute_difference_as_percent_of_the_mean_size": 9.8, "mean_absolute_difference_in_changes_between_atoms_as_percent_of_their_mean_size": 9.7}}, "median minutes for one hole on 32 CPUs, with each functional starting from the last one's orbitals": {"PBEsol": 2.4, "r²SCAN": 3.1, "HSE06": 14.1}, "run_times": ["single points of the ground state in VASP, in PBEsol, then r²SCAN, then HSE06, 3 runs (246 to 247 atoms): 1,082 to 1,851 s each on 32 vCPUs (AMD EPYC).", "single points with a core hole in VASP, in PBEsol, then r²SCAN, then HSE06, 16 runs (246 to 247 atoms): 742 to 1,428 s each on 32 vCPUs (AMD EPYC, Intel Xeon)."]}